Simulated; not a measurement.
{"formula": "Li3N", "space_group": "P6/mmm", "property": "relaxed structure and ground state", "method": {"name": "r²SCAN", "program": "dft", "in_general": "The crystal is relaxed with density functional theory in a plane-wave PAW code, using r²SCAN, a meta-GGA functional, with spin. DFT starts from a learned potential's guess (PET-MAD or PET-OMat) where that lies near the starting structure, and from the starting structure too where the guess goes far. A few collinear magnetic orders are tried wherever a moment survives, and the relaxation keeps the starting symmetry unless such an order lowers it. All this is at 0 K, for perfectly ordered crystals, without zero-point energy, spin–orbit coupling, a Hubbard U or long-range dispersion forces."}, "values": {"volume_Å3_per_atom": 10.88, "density_g_per_cm3": 1.33, "formation_energy_eV_per_atom": -0.446, "cohesive_energy_eV_per_atom": 2.83, "band_gap_eV": 1.48, "least_direct_gap_eV": 1.69, "magnetic_order": "none"}, "structure": {"cell": {"a": 3.61, "c": 3.856}, "sites": [["Li", "1a", 0, 0, 0], ["Li", "2d", "1/3", "2/3", 0.5], ["N", "1b", 0, 0, 0.5]], "relaxed_in": "r²SCAN", "starting_structure": "a measured one from the Crystallography Open Database", "before_relaxation": {"space_group": "P6/mmm", "cell": {"a": 3.677, "c": 3.88}, "sites": [["Li", "1a", 0, 0, 0], ["Li", "2d", "1/3", "2/3", 0.5], ["N", "1b", 0, 0, 0.5]]}}, "measured": ["Measured at an unlisted temperature: a = 3.677 Å and c = 3.880 Å (Cabana et al., Inorganic Chemistry, 2004; COD 4311893). The relaxed volume is 4.2% smaller."], "notes_on_the_results": {"notes": ["Relaxed Li₃N: space group P6/mmm, 4 atoms in the primitive cell, 10.88 Å³ per atom, 1.33 g/cm³", "Neighbours: Li1 has 2 N at 1.93 Å (180° apart). Li2 has 3 N at 2.08 Å and 3 Li at 2.08 Å. N has 8 Li (2 at 1.93 and 6 at 2.08 Å) [NLi₈ hexagonal bipyramid].", "Formation energy: −0.446 eV per atom, from bcc Li (space group Im-3m) and N₂ molecules.", "Cohesive energy: 2.83 eV per atom, from free atoms. The elements' own are Li 1.58, N 4.79.", "Magnetism: no moments survive from a start with parallel spins.", "Band gap (r²SCAN): 1.48 eV, indirect, from A to Γ. The least direct gap is 1.69 eV, at Γ."]}, "run_times": {"this_calculation": ["r²SCAN single point, 2 runs (4 atoms): 1 s (10×10×10 k-mesh) and 5 s (294 k-points, spin-polarised) on 4 vCPUs (Intel Xeon).", "r²SCAN relaxation (4 atoms, 294 k-points, 4 steps): 3 s on 4 vCPUs (Intel Xeon Platinum 8124M).", "r²SCAN single point with band energies, 2 runs (4 atoms, 294 k-points): 2 s (bands at 128 k-points) and 2 s (bands at 12 k-points) on 4 vCPUs (AMD EPYC).", "Together these used 52 vCPU-seconds."]}}